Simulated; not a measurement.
{"material": "Os(0001) on Mo-ended SrMoO₃(001) (cubic perovskite structure)", "family": "metal films on metallic oxides", "design": {"metal": "Os(0001)", "substrate": "SrMoO3(001):Mo"}, "interface": "Os(0001) on Mo-ended SrMoO₃(001) (cubic perovskite structure)", "metal_structure": "hcp", "model": "A clean film on a clean face, at 0 K. It is strained to a common cell with at least six of its atoms to a layer, and never to a smaller one or a multiple of that, even where the two lattices match, so it usually meets the face at many different sites. The work of adhesion is the work to part them, or twice the metal's surface energy if that is less. The contact angle follows from it by the Young–Dupré equation.", "method": "r²SCAN+rVV10 with PAW at 450 eV, in the DFT code. The learned potential PET-MAD searched for the face's reconstruction and the film's placing, and DFT relaxed the lowest that it found, with the ceramic's lower half held and the film's outer layers rigid. There is no dipole correction. Each material's crystal and surface energy, and an insulator's band edges, were calculated once beforehand, and aren't among this design's timed runs.", "check_against_measurements": {"summary": "No measurement of wetting was found for these crystals, so the values are unchecked. On insulating oxides and halides, the same method's changes were 0.73 J/m² off, against 0.84 for predicting none.", "properties": {}}, "warnings": ["This face's ending names its highest atoms, or an ionic crystal's highest cation, which needn't make up its whole outer plane."], "caution": "Some of these results are doubtful; see the notes after them.", "work_of_adhesion_J_per_m2": 2.96, "work_to_part_J_per_m2": 2.96, "work_to_part_before_sides_relax_J_per_m2": 4.8, "work_to_part_by_PET_MAD_J_per_m2": 2.22, "given_back_as_sides_relax_J_per_m2": {"film": 0.2, "ceramic": 1.64}, "contact_angle_degrees": 101, "metal_surface_energy_J_per_m2": 3.64, "ceramic_surface_energy_mean_of_both_faces_J_per_m2": 1.56, "first_layer_above_highest_ceramic_atom_angstrom": 2.18, "first_layer_to_nearest_ceramic_atom": {"Os–Sr": {"least_angstrom": 4.4, "mean_angstrom": 4.57, "film_atoms": 12, "film_atoms_near_the_least": 10, "near_means_within_angstrom": 0.35}, "Os–O": {"least_angstrom": 2.14, "mean_angstrom": 2.86, "film_atoms": 12, "film_atoms_near_the_least": 4, "near_means_within_angstrom": 0.35}, "Os–Mo": {"least_angstrom": 2.28, "mean_angstrom": 2.71, "film_atoms": 12, "film_atoms_near_the_least": 4, "near_means_within_angstrom": 0.35}}, "in_the_top_angstrom_of_a_cell_of_the_bare_face": "2 O and 1 Mo", "area_angstrom2": 78.4, "film_principal_strains": [0.0258, -0.0129], "angle_as_laid_between_film_shortest_in_plane_bond_and_face_shortest_repeat_degrees": 14.0, "k_mesh": [5, 2, 1], "crystals": ["SrMoO₃ is indexed in Pm-3m, with a = 3.961 Å, as DFT relaxed it. It started from the Materials Project's entry mp-18747, which PET-MAD relaxed first."], "structure_relaxed_by_PET_MAD": {"cell_angstrom": [[3.961, 3.961, 0.0], [-7.922, 11.883, 0.0], [0.0, 0.0, 29.858]], "elements": ["Sr", "Sr", "Sr", "Sr", "Sr", "O", "O", "O", "O", "O", "Mo", "Mo", "Mo", "Mo", "Mo", "O", "O", "O", "O", "O", "O", "O", "O", "O", "O", "Sr", "Sr", "Sr", "Sr", "Sr", "O", "O", "O", "O", "O", "Mo", "Mo", "Mo", "Mo", "Mo", "O", "O", "O", "O", "O", "O", "O", "O", "O", "O", "Sr", "Sr", "Sr", "Sr", "Sr", "O", "O", "O", "O", "O", "Mo", "Mo", "Mo", "Mo", "Mo", "O", "O", "O", "O", "O", "O", "O", "O", "O", "O", "Os", "Os", "Os", "Os", "Os", "Os", "Os", "Os", "Os", "Os", "Os", "Os", "Os", "Os", "Os", "Os", "Os", "Os", "Os", "Os", "Os", "Os", "Os", "Os", "Os", "Os", "Os", "Os", "Os", "Os", "Os", "Os", "Os", "Os", "Os", "Os", "Os", "Os", "Os", "Os", "Os", "Os", "Os", "Os", "Os", "Os", "Os", "Os"], "positions_angstrom": [[-1.969, 9.906, 5.728], [-5.93, 9.906, 5.728], [-5.93, 13.867, 5.728], [1.992, 5.946, 5.728], [-1.969, 5.946, 5.728], [-3.965, 7.921, 5.5], [-3.965, 11.882, 5.5], [3.957, 3.96, 5.5], [-0.004, 3.96, 5.5], [-0.004, 7.921, 5.5], [-3.961, 7.923, 7.504], [-3.962, 11.884, 7.504], [-0.0, 0.001, 7.504], [-0.0, 3.962, 7.504], [-0.0, 7.923, 7.504], [-1.981, 7.923, 7.519], [-1.981, 11.884, 7.519], [-5.942, 11.884, 7.519], [1.98, 3.962, 7.519], [-1.981, 3.962, 7.519], [-3.961, 9.903, 7.52], [-3.961, 13.864, 7.52], [0.0, 1.981, 7.52], [0.0, 5.942, 7.52], [-3.961, 5.942, 7.52], [-1.98, 9.902, 9.514], [-5.941, 9.902, 9.514], [1.98, 1.98, 9.514], [1.98, 5.941, 9.514], [-1.98, 5.941, 9.514], [-3.961, 7.922, 9.514], [-3.961, 11.883, 9.514], [0.0, 0.0, 9.514], [-0.0, 3.961, 9.514], [-0.0, 7.922, 9.514], [-3.944, 7.907, 11.473], [-3.96, 11.883, 11.499], [-0.015, 0.018, 11.475], [0.003, 3.96, 11.508], [-0.001, 7.925, 11.503], [-1.972, 7.918, 11.376], [-1.97, 11.881, 11.447], [-5.949, 11.89, 11.454], [1.975, 3.971, 11.376], [-1.978, 3.962, 11.537], [-3.953, 9.893, 11.45], [-3.963, 13.874, 11.45], [-0.002, 1.988, 11.376], [0.003, 5.942, 11.538], [-3.949, 5.935, 11.369], [-1.982, 9.908, 13.592], [-5.942, 9.9, 13.56], [-5.941, 13.864, 13.578], [2.014, 5.91, 13.594], [-2.015, 5.976, 13.591], [-3.828, 7.781, 13.372], [-3.954, 11.889, 13.38], [-8.064, 12.026, 13.376], [0.166, 3.8, 13.472], [-0.158, 8.091, 13.458], [-4.033, 8.005, 15.686], [-3.96, 11.892, 15.704], [-7.839, 11.81, 15.679], [-0.062, 4.031, 15.659], [0.076, 7.855, 15.635], [-1.97, 7.884, 15.638], [-1.956, 11.859, 15.137], [-5.965, 11.915, 15.126], [1.974, 4.032, 15.657], [-1.977, 3.968, 15.076], [-3.938, 9.884, 15.13], [-3.994, 13.894, 15.129], [-0.052, 1.994, 15.655], [-0.004, 5.949, 15.075], [-3.905, 5.939, 15.64], [-1.598, 17.459, 17.962], [-3.564, 15.464, 17.945], [-0.946, 14.865, 17.958], [-2.968, 12.846, 17.958], [-0.36, 12.261, 17.954], [2.347, 11.571, 17.758], [-2.346, 10.289, 17.98], [0.328, 9.549, 17.756], [2.989, 8.912, 17.916], [0.982, 6.959, 17.929], [-4.271, 18.134, 17.778], [-6.237, 16.171, 17.778], [-3.169, 17.065, 20.029], [-5.162, 15.072, 20.028], [-2.488, 14.39, 20.114], [-0.525, 16.386, 20.06], [-1.849, 11.749, 20.078], [0.813, 11.09, 20.037], [0.154, 13.752, 20.078], [-1.159, 9.101, 19.968], [1.443, 8.472, 20.008], [3.431, 10.461, 20.009], [-5.78, 17.684, 19.994], [-3.819, 19.684, 19.978], [-1.627, 17.49, 22.202], [-3.607, 15.51, 22.202], [-0.966, 14.849, 22.202], [-2.947, 12.869, 22.202], [-0.306, 12.209, 22.202], [2.334, 11.549, 22.202], [-2.287, 10.228, 22.202], [0.354, 9.568, 22.202], [2.994, 8.908, 22.202], [1.014, 6.928, 22.202], [-4.267, 18.15, 22.202], [-6.248, 16.17, 22.202], [-3.167, 17.05, 24.358], [-5.148, 15.069, 24.358], [-2.507, 14.409, 24.358], [-0.526, 16.39, 24.358], [-1.847, 11.769, 24.358], [0.794, 11.108, 24.358], [0.134, 13.749, 24.358], [-1.186, 9.128, 24.358], [1.454, 8.468, 24.358], [3.435, 10.448, 24.358], [-5.808, 17.71, 24.358], [-3.827, 19.69, 24.358]]}, "structure_relaxed_by_DFT": {"cell_angstrom": [[3.961, 3.961, 0.0], [-7.922, 11.883, 0.0], [0.0, 0.0, 29.858]], "elements": ["Sr", "Sr", "Sr", "Sr", "Sr", "O", "O", "O", "O", "O", "Mo", "Mo", "Mo", "Mo", "Mo", "O", "O", "O", "O", "O", "O", "O", "O", "O", "O", "Sr", "Sr", "Sr", "Sr", "Sr", "O", "O", "O", "O", "O", "Mo", "Mo", "Mo", "Mo", "Mo", "O", "O", "O", "O", "O", "O", "O", "O", "O", "O", "Sr", "Sr", "Sr", "Sr", "Sr", "O", "O", "O", "O", "O", "Mo", "Mo", "Mo", "Mo", "Mo", "O", "O", "O", "O", "O", "O", "O", "O", "O", "O", "Os", "Os", "Os", "Os", "Os", "Os", "Os", "Os", "Os", "Os", "Os", "Os", "Os", "Os", "Os", "Os", "Os", "Os", "Os", "Os", "Os", "Os", "Os", "Os", "Os", "Os", "Os", "Os", "Os", "Os", "Os", "Os", "Os", "Os", "Os", "Os", "Os", "Os", "Os", "Os", "Os", "Os", "Os", "Os", "Os", "Os", "Os", "Os"], "positions_angstrom": [[-1.969, 9.906, 5.728], [-5.93, 9.906, 5.728], [-5.93, 13.867, 5.728], [1.992, 5.946, 5.728], [-1.969, 5.946, 5.728], [-3.965, 7.921, 5.5], [-3.965, 11.882, 5.5], [3.957, 3.96, 5.5], [-0.004, 3.96, 5.5], [-0.004, 7.921, 5.5], [-3.961, 7.923, 7.504], [-3.962, 11.884, 7.504], [-0.0, 0.001, 7.504], [-0.0, 3.962, 7.504], [-0.0, 7.923, 7.504], [-1.981, 7.923, 7.519], [-1.981, 11.884, 7.519], [-5.942, 11.884, 7.519], [1.98, 3.962, 7.519], [-1.981, 3.962, 7.519], [-3.961, 9.903, 7.52], [-3.961, 13.864, 7.52], [0.0, 1.981, 7.52], [0.0, 5.942, 7.52], [-3.961, 5.942, 7.52], [-1.98, 9.902, 9.514], [-5.941, 9.902, 9.514], [1.98, 1.98, 9.514], [1.98, 5.941, 9.514], [-1.98, 5.941, 9.514], [-3.961, 7.922, 9.514], [-3.961, 11.883, 9.514], [0.0, 0.0, 9.514], [0.0, 3.961, 9.514], [0.0, 7.922, 9.514], [-3.946, 7.907, 11.461], [-3.96, 11.882, 11.495], [-0.015, 0.015, 11.461], [0.004, 3.957, 11.489], [-0.002, 7.925, 11.485], [-1.972, 7.917, 11.345], [-1.968, 11.877, 11.456], [-5.953, 11.89, 11.462], [1.973, 3.964, 11.346], [-1.979, 3.96, 11.524], [-3.956, 9.89, 11.456], [-3.966, 13.875, 11.461], [-0.004, 1.989, 11.348], [0.001, 5.941, 11.522], [-3.955, 5.933, 11.348], [-1.961, 9.886, 13.581], [-5.936, 9.899, 13.548], [-5.957, 13.879, 13.56], [2.01, 5.914, 13.606], [-2.006, 5.97, 13.603], [-3.793, 7.757, 13.342], [-3.955, 11.88, 13.371], [-8.095, 12.056, 13.347], [0.159, 3.805, 13.419], [-0.151, 8.074, 13.412], [-4.051, 8.015, 15.662], [-3.96, 11.884, 15.642], [-7.825, 11.787, 15.653], [-0.083, 4.047, 15.691], [0.086, 7.839, 15.655], [-1.952, 7.852, 15.64], [-1.941, 11.858, 15.091], [-5.981, 11.918, 15.079], [1.948, 4.039, 15.68], [-1.978, 3.961, 15.066], [-3.932, 9.867, 15.089], [-3.996, 13.905, 15.078], [-0.074, 2.014, 15.679], [0.003, 5.942, 15.066], [-3.883, 5.918, 15.64], [-1.618, 17.469, 17.932], [-3.569, 15.457, 17.901], [-0.918, 14.897, 17.93], [-3.01, 12.807, 17.93], [-0.387, 12.274, 17.905], [2.325, 11.539, 17.749], [-2.342, 10.27, 17.946], [0.352, 9.567, 17.75], [2.966, 8.922, 17.896], [0.96, 6.968, 17.944], [-4.287, 18.111, 17.793], [-6.222, 16.178, 17.796], [-3.172, 17.055, 20.01], [-5.166, 15.061, 20.01], [-2.491, 14.38, 20.079], [-0.546, 16.395, 20.027], [-1.853, 11.742, 20.053], [0.796, 11.093, 20.018], [0.146, 13.742, 20.053], [-1.176, 9.104, 19.956], [1.457, 8.476, 20.003], [3.412, 10.432, 20.003], [-5.798, 17.688, 19.984], [-3.831, 19.681, 19.974], [-1.637, 17.486, 22.144], [-3.617, 15.506, 22.144], [-0.977, 14.846, 22.144], [-2.957, 12.865, 22.144], [-0.317, 12.205, 22.144], [2.324, 11.545, 22.144], [-2.297, 10.225, 22.144], [0.344, 9.564, 22.144], [2.984, 8.904, 22.144], [1.004, 6.924, 22.144], [-4.278, 18.146, 22.144], [-6.258, 16.166, 22.144], [-3.177, 17.046, 24.299], [-5.158, 15.066, 24.299], [-2.517, 14.406, 24.299], [-0.537, 16.386, 24.299], [-1.857, 11.765, 24.299], [0.784, 11.105, 24.299], [0.124, 13.745, 24.299], [-1.197, 9.124, 24.299], [1.444, 8.464, 24.299], [3.424, 10.445, 24.299], [-5.818, 17.706, 24.299], [-3.838, 19.687, 24.299]]}, "notes_on_the_results": {"known_limit": "There is no Hubbard U, and no spin unless the metal is a magnet, so the oxide's metal ions at the cut face may be poorly described. ", "warnings": ["The ceramic's top, from which the height is taken, is at its highest Mo, and 0.29 Å above the bare face's. Of the atoms in its outer 1 Å, 5 of 5 Mo have risen by 0.29 to 0.34 Å, 4 of 10 O have risen by 0.24 to 0.28 Å and 6 of 10 O have sunk by 0.31 to 0.33 Å."]}, "run_times": ["search of a film's placings with PET-MAD (123 atoms): 76 s on 16 vCPUs (AMD EPYC).", "r²SCAN+rVV10 relaxation of a slab, 6 runs (48 to 123 atoms): 57 to 1,414 s each on 16 vCPUs (AMD EPYC, Intel Xeon)."]}